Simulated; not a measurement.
{"formula": "AuNb(PO4)2", "space_group": "C2/m", "property": "Seebeck coefficient against doping and temperature", "of": {"carriers": "electrons"}, "method": {"name": "Boltzmann equation at a constant relaxation time, on HSE06's bands with spin–orbit coupling, as our own script fitted them to its levels and r²SCAN's", "program": "The DFT code and BoltzTraP2 26.3.1", "known_error": "In our only tests with gaps over 1 eV in r²SCAN, on three oxides and TiCoSb, whose gaps reach 2.2 eV, it fell short of all 14 measured coefficients, typically by a third. Our checks add no k-points between the lines that a note describes, so a value can occasionally be off by several times what they show, above all where many bands cross near an edge, as in a supercell."}, "notes": ["Each mass is that of one parabolic band with as many electrons and the same conductivity or Seebeck coefficient.", "While one sign of carrier conducts, the coefficient depends on how the relaxation time changes with energy, and not on its length. The second set of values has scattering in proportion to the density of states, which in doped crystals missed measurements by more, nearly always falling short, and sometimes had the wrong sign.", "Doping only moves the Fermi level in the static crystal's bands, which is crude at 10²¹ per cm³. Phonon drag and polarons are left out, and whether the crystal can be so doped or so heated isn't calculated.", "The remaining notes are on the crystal's structure and ground state.", "In our tests on compounds of Rh, Ir, Pd, Pt or Au with oxygen or a halogen, the gap in r²SCAN was typically 30 to 50% narrower than HSE06's, which may itself be too wide.", "With spin–orbit coupling a gap in r²SCAN is usually too narrow, so it needn't be nearer the real one than the gap without."], "caution": "Some of these results are doubtful; see the notes after them.", "structure": {"cell": {"a": 8.915, "b": 5.263, "c": 8.488, "beta": 103.99}, "sites": [["Au", "2a", 0, 0, 0], ["Nb", "2c", 0, 0, 0.5], ["P", "4i", 0.2963, 0, 0.2965], ["O", "4i", 0.1764, 0, 0.4017], ["O", "4i", 0.2245, 0, 0.118], ["O", "8j", 0.0998, 0.2649, 0.6534]], "relaxed_in": "r²SCAN", "starting_structure": "a calculated one from the Alexandria database"}, "values": {"net_doping_per_cm3": [1e+18, 1e+19, 1e+20, 1e+21], "seebeck_coefficient_microvolt_per_K": {"300 K": [-571, -373, -180, -80], "600 K": [-677, -479, -286, -146], "900 K": [-754, -556, -360, -188]}, "seebeck_coefficient_with_scattering_by_density_of_states_microvolt_per_K": {"300 K": [-538, -340, -151, 17], "600 K": [-609, -411, -215, -44], "900 K": [-667, -469, -273, -98]}, "seebeck_coefficient_by_axis_microvolt_per_K": {"best conducting": {"300 K": [-573, -375, -182, -86], "600 K": [-680, -482, -289, -146], "900 K": [-754, -556, -361, -186]}, "second": {"300 K": [-570, -372, -179, -70], "600 K": [-674, -476, -284, -146], "900 K": [-754, -556, -361, -191]}, "third": {"300 K": [-500, -302, null, null], "600 K": [null, null, null, null], "900 K": [null, null, null, null]}}, "conductivity_over_relaxation_time_1e18_per_ohm_m_s": {"300 K": [0.02, 0.2, 1.9, 13], "600 K": [0.016, 0.16, 1.6, 12], "900 K": [0.013, 0.13, 1.3, 11]}, "conductivity_over_relaxation_time_by_axis_1e18_per_ohm_m_s": {"best conducting": {"300 K": [0.035, 0.35, 3.4, 24], "600 K": [0.029, 0.29, 2.8, 23], "900 K": [0.023, 0.23, 2.3, 20]}, "second": {"300 K": [0.025, 0.24, 2.3, 15], "600 K": [0.019, 0.19, 1.8, 14], "900 K": [0.015, 0.15, 1.5, 13]}, "third": {"300 K": [0.00085, 0.0082, null, null], "600 K": [null, null, null, null], "900 K": [null, null, null, null]}}, "fermi_level_above_the_conduction_band_bottom_eV": {"300 K": [-0.11, -0.05, 0.02, 0.16], "600 K": [-0.28, -0.16, -0.04, 0.13], "900 K": [-0.49, -0.31, -0.12, 0.08]}, "conductivity_mass_in_electron_masses": {"300 K": [1.4, 1.4, 1.5, 2.2], "600 K": [1.8, 1.8, 1.8, 2.3], "900 K": [2.2, 2.2, 2.2, 2.5]}, "seebeck_mass_in_electron_masses": {"300 K": [1.8, 1.8, 1.7, 2.8], "600 K": [2.1, 2.1, 2.1, 2.9], "900 K": [2.5, 2.5, 2.5, 2.9]}, "highest_power_factor_over_relaxation_time_1e10_W_per_m_K2_s": {"300 K": 8.2, "600 K": 26, "900 K": 40}, "doping_at_that_power_factor_per_cm3": {"300 K": 1e+21, "600 K": 1e+21, "900 K": 1e+21}, "seebeck_coefficient_at_that_power_factor_microvolt_per_K": {"300 K": -80, "600 K": -146, "900 K": -188}, "with_a_coefficient_of_at_least_100_microvolt_per_K": {"highest_power_factor_over_relaxation_time_1e10_W_per_m_K2_s": {"300 K": 6.3}, "doping_at_that_power_factor_per_cm3": {"300 K": 1e+20}, "seebeck_coefficient_at_that_power_factor_microvolt_per_K": {"300 K": -168}}, "gap_of_these_bands_eV": 2.25}, "ground_state": {"method": "r²SCAN", "program": "dft", "energy_above_hull_meV_per_atom": 30, "magnetic_order": "none"}, "notes_on_the_results": {"notes": ["The bands are r²SCAN's, corrected by a fit to HSE06's own levels at 47 k-points. Near the edges the fit misses a point that is left out of it by about 2 meV, on average.", "The bands have a gap of 2.25 eV, against a gap of 1.40 eV in r²SCAN with spin–orbit coupling.", "Within 0.3 eV of their bottom, the conduction bands have minima at Γ (one valley), at the zone-boundary point k = (1, 0, −0.5) (one valley, 0.17 eV higher) and at the zone-boundary point k = (0, 0, 0.5) (one valley, 0.20 eV higher). Here k is in the reciprocal axes of the conventional cell. Valleys with a barrier of under 15 meV between them count as one. Where two bands cross, the interpolation can make the crossing look like a valley.", "The sums count the calculated bands' states within 1.2 eV of the band edges, with BoltzTraP2's limit on the Fermi function's argument (fd._FD_XMAX) set to 60. For the second set, our script finds the mean squared velocity at each energy in bins of 0.005 meV, on up to eight randomly shifted k-meshes.", "BoltzTraP2 interpolated the bands from 454 k-points that symmetry leaves distinct, and misses further points near the edges by about 1 meV. The crystal's lattice planes lie up to 8.2 Å apart, so each k-point near a band edge was put on a line of 16 across the zone, at right angles to those planes. As a check, the sums were repeated with lines of half as many, and with a Fourier series that is smoother from one line to the next, each time with other random shifts. That changes the given tables of Seebeck coefficients and conductivities by 1% or less, with a coefficient's size taken as at least 86 μV/K and at most 500. The values along an axis are null wherever it conducts under 2% as well as the best, since the fit's errors of a few meV can exceed the bands' own dispersion along it.", "The values without an axis are for grains of all orientations side by side. In so low a symmetry the axes are the conductivity's principal ones, which are found anew at each doping and temperature. It can conduct under 5% as well along the third as it does at best, so the coefficient there is of little use.", "The highest power factor is sought among the dopings of 10¹⁷ to 10²¹ per cm³ that give the coefficient the carriers' own sign, and leave the Fermi level within 0.5 eV of the gap. At 300, 600 and 900 K it is still rising at one of those limits. At 300 K its coefficient is under 100 μV/K in size, so the carriers' own conduction of heat would leave a poor thermoelectric."]}, "run_times": {"this_property": ["r²SCAN+SOC single point with band energies, 4 runs (12 atoms, 63 k-points): from 9 s (bands at 12 k-points) to 22 s (bands at 60 k-points) on 16 vCPUs, summing to 59 s.", "Gaussian-process model of a hybrid's correction to the bands, 3 runs: 1 s each on 4 vCPUs (AMD EPYC), summing to 3 s.", "HSE06+SOC single point with band energies, 2 runs (12 atoms, 24 k-points, light settings): 45 s (bands at 20 k-points) and 71 s (bands at 16 k-points) on 16 vCPUs.", "r²SCAN+SOC single point with band energies, 2 runs (12 atoms, 63 k-points): 26 s (bands at 146 k-points) and 35 s (bands at 145 k-points) on 16 vCPUs (Intel Xeon).", "BoltzTraP2, band interpolation and Boltzmann transport, 3 runs (12 atoms, 6 bands): from 13 s to 15 s (both of those: 454 irreducible k-points) on 4 vCPUs (AMD EPYC), summing to 42 s.", "BoltzTraP2, band interpolation and search for valleys (12 atoms, 6 bands, 169 irreducible k-points): 2 s on 4 vCPUs (AMD EPYC).", "Together these used 66 vCPU-minutes."]}}